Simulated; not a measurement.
{"property": "core-level binding energies and their shifts (XPS)", "surface": "hydroxylated bixbyite In₂O₃(111), with 3.4 bridging OH per nm²", "species": "What this step leaves on the surface.", "step": "Surface group's replacement, on hydroxylated bixbyite In₂O₃(111), with 3.4 bridging OH per nm²: HCOOH replaces a surface OH with O₂CH, releasing H₂O", "equation": "OH* + HCOOH → O₂CH* + H₂O", "notation": "A star marks what is bound to the surface.", "molecules": ["HCOOH, formic acid", "H₂O, water"], "structure_from": "r²SCAN+rVV10 in our DFT code relaxed it, after a search with a learned potential. In that functional the step's energy is -0.97 eV, where a negative one is downhill. That doesn't show that the step occurs, and the product may have lower forms.", "series": ["Core levels after a step on several surfaces: HCOOH replaces a surface OH with O₂CH, releasing H₂O, changing the surface", "Core levels after a step on hydroxylated bixbyite In₂O₃(111), with 3.4 bridging OH per nm²: HY replaces a surface OH with Y, releasing H₂O, changing the molecule HY"], "slab": "The slab was cut from the bulk crystal, with 3 trilayers, of which the lowest is held. Water was split on it, at places that were sought with the learned potential PET-MAD and ranked in r²SCAN+rVV10. Its back has the same ending, which is held too. Here its cell has 79 O, 48 In, 12 H and C in all, on 1.78 nm², which makes 0.56 of the added species per nm².", "definition": "A binding energy is the energy that takes one electron out of that atom's core shell, with the other electrons relaxed and the nuclei held, as in the main line of an X-ray photoelectron spectrum (XPS). It counts from the clean face's vacuum level, with the substrate's own lines held where they are on the clean face, as spectra are aligned in practice. A measured spectrum counts from the sample's Fermi level, and so lies several eV lower, so it's the distances between the lines here, the substrate's included, that compare with one. A shift is this line less the other, so that a positive one is a higher binding energy. Its initial-state part is the change in the depth of the shell's Kohn–Sham level without a hole, and its final-state part is the rest, which is negative where the hole is better screened. Satellites, multiplets and vibrations are left out.", "method": "Plane-wave PAW DFT in VASP 6.6.1, in r²SCAN, HSE06 and PBEsol, all on that one structure, with a cutoff of 450 eV, real-space projectors, Gaussian smearing of 0.05 eV, the Γ point, and the Coulomb kernel cut off across the vacuum. The PAW files are O, In_d, H and C. Each energy is the difference of two self-consistent total energies, with and without the hole (ΔSCF). The hole is spherical and has no spin, and the rest of the core is frozen. The runs have no spin. The electron leaves the slab. Our own classical correction turns the thin slab, with a hole in every cell, into a thick solid with one hole. It treats the hole as a charge in a layered dielectric (after Komsa and Pasquarello, Phys. Rev. Lett. 110, 095505, 2013), whose permittivity is the slab's own answer to a field in r²SCAN. With a hole the bands' fillings are held, with few or no empty bands, so VASP's warnings of too few bands and of their order are expected. The energy is minimised until a step gains under 3 meV, or for at most 16 steps (twice, if those still gain over 30), in PBEsol from the ground state's orbitals, and then in each other functional from the last one's. That aims at the state which grows out of the ground state, though where the hole pulls an empty level down, electrons can drift into it. Charges are Bader's, from critic2, and count the hole's own. They're only a rough guide to a shift, since a hole makes its atom's basin swell, and the border between two atoms of one element moves easily. So a species' gain of Bader electrons overstates what the hole draws from the slab, most of all where its atom is bonded to the surface. A bond here is a distance within about 0.4 Å of the sum of two covalent radii.", "scale": "The calculation gives only differences, so each functional is made to match one measured line of each element, which no shift depends on: O 1s at 539.9 eV in H2O gas (as given by Ozaki et al., 2016); C 1s at 290.84 eV in CH4 gas (as given by Wang and Chong, 2025); In 3d5/2 at 443.9 eV from the Fermi level in indium (as given by the X-Ray Data Booklet), with HSE06 made to match r²SCAN on InMe3 gas instead. ", "known_errors": "Our lab check was on OH, water and small molecules on oxides, half of them on TiO₂. r²SCAN missed 14 measured shifts between two lines of one element in one sample by 0.30 eV on average, or 11% of their mean size (HSE06 by 0.31 eV and PBEsol by 0.29 eV), and by 1.1 at most, and had the right sign in 14 of the 14 of 0.2 eV or more. It missed 4 distances between lines of unlike elements by 0.34 eV on average, or 0.16% (HSE06 by 0.26 eV and PBEsol by 0.53 eV), and by 0.5 at most. That met our own marks. The scale of In is set in a metallic crystal, and carries over to other materials less well. On such scales r²SCAN's binding energies of gases were off from measurements by -0.1 to +0.1 eV for Sn, -1.2 to -0.3 eV for Ti, -1.1 to -0.3 eV for Cr, +0.3 to +0.4 eV for Fe and +0.2 to +0.9 eV for Co (at most 0.3%), and no other element was tested. A distance between such a line and another element's has that error too, and shifts between like compounds should be surer. On the molecules by which we chose the PAW files, r²SCAN's shifts differed on average from those of all-electron PySCF, whose whole core relaxes, by 0.03 eV for O (2%; 8 molecules; 0.05 eV in the final-state part alone), 0.05 eV for C (1%; 10 molecules; 0.03 eV in the final-state part alone) and 0.04 eV for In (2%; 3 molecules; 0.08 eV in the final-state part alone). In tests on a few insulators and semiconductors, a line moved by 0.03 eV on average and 0.16 at most with the holes twice as far apart, at the same coverage (21 holes, in PBEsol); by 0.03 eV on average and 0.10 at most with a thicker slab (9 holes, in PBEsol); by 0.01 eV on average and 0.08 at most with a finer k-mesh (15 holes, in PBEsol); by 0.03 eV on average and 0.13 at most with a cutoff of 600 eV and exact projectors (9 holes, in r²SCAN). Between our thin slabs of one compound, the distance of the substrate's own lines from each other varies by up to about 0.4 eV (0.7 in SrTiO₃). No shift of a surface species from a free molecule was checked against measurements, and such a one also has the error of the face's vacuum level. The lines are for this coverage, and include the field of the species in the other cells. In three PBEsol tests outside metals, a quarter of the coverage moved a line by 0.14 to 0.37 eV, or 14 to 27% of the species' change to the vacuum level. A line also depends on its structure: bonds 0.02 Å shorter moved one molecule's Hf 4f by 0.22 eV.", "substrate": {"about": "Its own lines are of a hole on one atom near the clean slab's middle, which is only 4 Å under its outermost atoms, moved by their initial-state shifts to the mean of that element's atoms there.", "binding_energy_eV": {"In 3d5/2": {"r²SCAN": 448.24, "HSE06": 448.26, "PBEsol": 448.19}, "O 1s": {"r²SCAN": 533.87, "HSE06": 533.83, "PBEsol": 534.06}}, "standard_deviation_of_those_atoms'_levels_in_r²SCAN_eV": {"In": 0.26, "O": 0.22}, "electronic_permittivity_in_the_slab's_middle_in_r²SCAN": 4.3, "change_of_the_vacuum_level_from_the_clean_face's_in_r²SCAN_eV": 0.17}, "lines": [{"line": "O 1s", "atom": "O1", "which_is": "O in CHO2, bonded to C, and to In of the surface", "atoms_like_it_with_itself": 2, "bond_lengths_ang": {"C": [1.25], "surface In": [2.21]}, "height_over_the_clean_face's_outermost_heavy_atom_ang": 0.7, "binding_energy_eV": {"r²SCAN": 536.4, "HSE06": 536.34, "PBEsol": 536.43}, "shifts": [{"from": "the substrate's own line", "eV": {"r²SCAN": 2.53, "HSE06": 2.52, "PBEsol": 2.37}, "initial-state_part_in_r²SCAN_eV": 1.03, "final-state_part_in_r²SCAN_eV": 1.5}, {"from": "free HCOOH's O bonded to C", "eV": {"r²SCAN": -2.48, "HSE06": -2.53, "PBEsol": -2.54}, "initial-state_part_in_r²SCAN_eV": -0.45, "final-state_part_in_r²SCAN_eV": -2.03}], "in_r²SCAN": {"bader_charge_without_and_with_the_hole_e": [-1.24, -0.72], "species'_gain_of_bader_electrons_with_the_hole": 0.2, "range_of_the_like_atoms'_initial-state_shifts_from_this_one_eV": [0.0, 0.09], "correction_for_the_hole's_images_already_included_eV": 1.92}}, {"line": "C 1s", "atom": "C2", "which_is": "C in CHO2, bonded to H and 2 O", "atoms_like_it_with_itself": 1, "bond_lengths_ang": {"H": [1.1], "O": [1.25, 1.26]}, "height_over_the_clean_face's_outermost_heavy_atom_ang": 1.2, "doubt": "Its energy was slow to settle, probably as electrons drifted into a level that the hole pulls down. So every functional's value may include some or all of that transfer, and a measured line may be split, or lie higher. ", "binding_energy_eV": {"r²SCAN": 292.99, "HSE06": 293.29, "PBEsol": 292.78}, "shifts": [{"from": "free HCOOH's C bonded to H and 2 O", "eV": {"r²SCAN": -2.74, "HSE06": -2.63, "PBEsol": -2.81}, "initial-state_part_in_r²SCAN_eV": -0.67, "final-state_part_in_r²SCAN_eV": -2.07}], "in_r²SCAN": {"bader_charge_without_and_with_the_hole_e": [1.68, 0.49], "species'_gain_of_bader_electrons_with_the_hole": 0.34, "correction_for_the_hole's_images_already_included_eV": 1.92}}, {"line": "In 3d5/2", "atom": "In3", "which_is": "surface In bonded to 5 O, and to O of the species", "atoms_like_it_with_itself": 2, "bond_lengths_ang": {"O": [2.11, 2.15, 2.2, 2.21, 2.32], "species O": [2.21]}, "height_over_the_clean_face's_outermost_heavy_atom_ang": -1.4, "binding_energy_eV": {"r²SCAN": 448.39, "HSE06": 448.4, "PBEsol": 448.34}, "shifts": [{"from": "the substrate's own line", "eV": {"r²SCAN": 0.15, "HSE06": 0.14, "PBEsol": 0.15}, "initial-state_part_in_r²SCAN_eV": 0.01, "final-state_part_in_r²SCAN_eV": 0.14}], "in_r²SCAN": {"bader_charge_without_and_with_the_hole_e": [1.97, 2.41], "range_of_the_like_atoms'_initial-state_shifts_from_this_one_eV": [0.0, 0.22], "correction_for_the_hole's_images_already_included_eV": 1.71}}], "agreement_of_the_functionals": {"shifts_whose_sign_they_agree_on": 4, "shifts_whose_sign_they_disagree_on": 0, "their_mean_span": "0.10 eV, or 5% of the shifts' mean size"}, "clean_face's_top_atoms'_binding_energies_in_r²SCAN_eV": ["O bonded to H and 2 In, 0.0 Å deep: 535.39", "In bonded to 6 O, 1.2 Å deep: 448.66", "O bonded to H and 3 In, 0.3 Å deep: 536.43", "O bonded to 3 In, 0.8 Å deep: 533.67", "In bonded to 5 O, 1.3 Å deep: 448.44", "O bonded to 4 In, 2.2 Å deep: 533.57", "O bonded to 4 In, 1.9 Å deep: 534.00", "In bonded to 5 O, 1.7 Å deep: 448.78"], "structure": {"about": "In Å, with z along the outward normal. The atoms with lines are numbered, and the rest of the species and the slab's nearest atoms follow.", "cell_ang": [[14.324, 0.0, 0.0], [-7.162, 12.405, 0.0], [0.0, 0.0, 22.0]], "atoms": ["O1 0.00 0.00 0.00", "C2 1.11 -0.13 0.55", "In3 -0.78 0.47 -2.01", "O 2.26 -0.04 0.04", "H 1.10 -0.36 1.63", "O -2.66 -0.39 -1.59", "O 1.13 1.17 -2.72", "O -0.94 2.59 -1.49", "O -1.09 0.48 -4.20", "In 2.99 0.62 -1.94", "O -0.43 -1.77 -2.51", "H 4.65 -0.61 -0.06", "O 4.77 -0.56 -1.01", "O 2.96 2.72 -1.38", "O 2.80 -1.32 -2.86", "In -2.59 -2.31 -2.40", "In 0.81 1.59 -4.80", "In 1.00 3.37 -1.87", "In -0.53 -1.50 -4.88"]}, "run_times": ["the ground state of a slab in VASP, in PBEsol and then r²SCAN and then HSE06, with its answer to a field (140 atoms): 5,440 s on 16 vCPUs (AMD EPYC).", "a core hole of a slab in VASP, in PBEsol and then r²SCAN and then HSE06, 3 runs (140 atoms): 2,043 to 4,166 s each on 16 vCPUs (AMD EPYC)."]}